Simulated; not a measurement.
{"formula": "InP", "space_group": "F-43m", "property": "a dopant's or impurity's charge states, levels and formation energy", "of": {"defect": "interstitial W"}, "series": ["Guests between the atoms in InP (F-43m)", "W between the atoms in different crystals"], "results": {"r²SCAN+rVV10": {"method": {"name": "r²SCAN+rVV10 supercell at one k-point, searched from several starting structures in PBEsol, with more supplied afterwards, corrected for its size, and set against HSE06's band edges, with the energies of the states that are stable or nearly so from a larger supercell of 128 atoms at four k-points", "program": "VASP 6.6.1 for the supercells and the alignment of the band edges, and our DFT code for the host's permittivities, gap in HSE06 and competing phases, with our own scripts for the search, the relaxations and the size correction", "known_error": "As it's run here, against 10 measured levels of interstitials (all in Si or Ge), this method was 0.08 eV off on average, or 7% of the gap (18% at worst), where guessing mid-gap is 27% off. Any that it didn't find in the gap (2) count as at its edge. That passed our mark. As it's run here, against 33 measured levels of 4d and 5d metals on a site (21 in Si or Ge), this method was 0.18 eV off on average, or 14% of the gap (35% at worst), and mostly too high, where guessing mid-gap is 26% off. Any that it didn't find in the gap (5) count as at its edge. That passed our mark. The tests of the method as it's run here weren't blind: the calculation, and our rules for which values count, were refined after results on those cases had been seen, though nothing was fitted to them. Formation energies were checked only for 8 interstitial 3d metals in Si, and were 0.43 eV (16%) from measured ones on average, and mostly too low.", "formation_energies": "They are VASP's, all lowered by 0.06 eV, which is our DFT code's difference from it on single points at a charge of +1, each with its own elements. That is because VASP's PAW files here are lighter."}, "values": {"host_band_gap_in_HSE06_eV": 1.42, "stable_charges": [4, 3, 1, 0], "further_charges_may_be_stable": true, "transition_levels": [{"charges": "+4/+3", "above_valence_band_eV": 0.07, "below_conduction_band_eV": 1.35}, {"charges": "+3/+1", "above_valence_band_eV": 0.57, "below_conduction_band_eV": 0.84}, {"charges": "+1/0", "above_valence_band_eV": 1.16, "below_conduction_band_eV": 0.25}], "formation_energy_with_fermi_level_at_valence_band_top_eV": {"+5": 3.62, "+4": 2.98, "+3": 3.05, "+2": 3.64, "+1": 4.19, "0": 5.35, "-1": 7.64}, "formation_energy_with_fermi_level_in_mid_gap_eV": 4.9, "growth_for_these_energies": {"favours_the_defect": "most", "chemical_potentials_from_elements_at_0_K_eV": {"W": -0.16}, "in_equilibrium_with": ["elemental In", "solid WP (structure by analogy)"]}, "unpaired_electrons": {"+4": null, "+3": 1, "+1": 1, "0": 0}, "capture_of_a_carrier": {"check_of_the_relaxation_energy": {"method": "r²SCAN+rVV10 in VASP, on its own structures, corrected for each cell's size", "in_the_first_supercell_at_one_k_point_eV": 0.11, "in_128_atoms_with_four_k_points_eV": 0.1}, "charge_before": 0, "captures": "hole", "zero_phonon_line_eV": 1.16, "relaxation_energy_eV": 0.11, "mean_phonon_energy_meV": null, "huang_rhys_factor": null, "classical_barrier_to_nonradiative_capture_eV": null, "emission_peak_if_radiative_eV": 1.05, "emission_width_at_300_K_eV": 0.18}}, "bader_charges": {"method": "Bader's partition of r²SCAN+rVV10's density in our DFT code, on VASP's structures and spins, in units of e. They are usually much smaller than formal charges.", "by_the_cell's_charge": {"+4": {"guest": 0.99, "nearest_neighbours": [{"element": "P", "count": 4, "mean_charge": -0.93, "in_the_perfect_crystal": -0.97}]}, "+3": {"guest": 1.09, "nearest_neighbours": [{"element": "In", "count": 1, "mean_charge": 0.81, "in_the_perfect_crystal": 0.97}, {"element": "P", "count": 4, "mean_charge": -0.91, "in_the_perfect_crystal": -0.97}]}, "+1": {"guest": 0.92, "nearest_neighbours": [{"element": "In", "count": 1, "mean_charge": 0.72, "in_the_perfect_crystal": 0.97}, {"element": "P", "count": 4, "mean_charge": -0.92, "in_the_perfect_crystal": -0.97}]}, "0": {"guest": 0.8, "nearest_neighbours": [{"element": "In", "count": 1, "mean_charge": 0.72, "in_the_perfect_crystal": 0.97}, {"element": "P", "count": 4, "mean_charge": -0.91, "in_the_perfect_crystal": -0.97}]}}}, "second_code": {"method": "Our DFT code repeated the stable states in r²SCAN+rVV10 as single points on VASP's structures and spins, with its own PAW files and its own energies of the elements. It then searched each for a lower electronic state, with the spin free and the atoms held. The structures, the band edges, any change in a larger supercell and any hydrogen-like estimate are taken from the first calculation, so those aren't checked.", "levels_above_valence_band": {"(+4/+3)": {"VASP_eV": 0.07, "dft_eV": 0.05, "difference_as_percent_of_the_gap": -1.3}, "(+3/+1)": {"VASP_eV": 0.57, "dft_eV": 0.58, "difference_as_percent_of_the_gap": 1.0}, "(+1/0)": {"VASP_eV": 1.16, "dft_eV": 1.17, "difference_as_percent_of_the_gap": 0.4}}, "formation_energy_from_the_elements_in_mid_gap": {"VASP_eV": 4.79, "dft_eV": 4.73, "difference_as_percent": -1.3}, "search_by_charge": {"+4": "It found no state more than 0.05 eV lower.", "+3": "It found no state more than 0.05 eV lower.", "+1": "It found no state more than 0.05 eV lower.", "0": "It found no state more than 0.05 eV lower."}}, "g0w0": {"method": "Our DFT code ran G₀W₀ from r²SCAN, without spin–orbit coupling, on the host's own cell, with a k-mesh of 4×4×4, and on the defect's closed shells, with the supercell's 54 sites and one k-point. A closed shell's quasiparticle gives the level with the atoms held, and our own code corrects that for the cell's size, taking its charge as a point. VASP's energy of the relaxation that follows is added where an electron leaves, and subtracted where one arrives. A level that takes several electrons at once is the mean of its steps. These levels weren't converged in the cell's size or checked against measurements, and a d or f level can depend strongly on the functional from which G₀W₀ starts.", "host's_gap_eV": 1.41, "levels": {"(+1/0)": {"r²SCAN+rVV10's_level_as_percent_of_HSE06's_gap": 82, "G₀W₀'s_level_above_its_valence_band_eV": 1.24, "as_percent_of_its_gap": 88, "steps": [{"from_charge": 0, "to_charge": 1, "G₀W₀'s_level_with_the_atoms_held_eV": 1.13, "r²SCAN+rVV10's_relaxation_energy_eV": 0.11}]}}}}, "HSE06": {"method": {"name": "HSE06 supercell at one k-point, with the atoms relaxed from where r²SCAN+rVV10 left them after a search in PBEsol, and from the structures that were supplied afterwards, and corrected for its size, with r²SCAN+rVV10's changes of energy in a larger supercell of 128 atoms at four k-points", "program": "Our DFT code, after the semilocal runs in VASP 6.6.1, with our own scripts for the search, the relaxations and the size correction", "known_error": "As it's run here, against 9 measured levels of interstitials (all in Si or Ge), this method was 0.13 eV off on average, or 12% of the gap (28% at worst), where guessing mid-gap is 26% off. Any that it didn't find in the gap (2) count as at its edge. That missed our pass mark, since it lacked over a fifth of the levels. It gave no value for 1 more. As it's run here, against 33 measured levels of 4d and 5d metals on a site (21 in Si or Ge), this method was 0.12 eV off on average, or 10% of the gap (32% at worst), and mostly too high, where guessing mid-gap is 26% off. Any that it didn't find in the gap (6) count as at its edge. That passed our mark. The tests of the method as it's run here weren't blind: the calculation, and our rules for which values count, were refined after results on those cases had been seen, though nothing was fitted to them."}, "values": {"host_band_gap_eV": 1.42, "stable_charges": [4, 3, 2, 1, 0], "further_charges_may_be_stable": true, "transition_levels": [{"charges": "+4/+3", "above_valence_band_eV": 0.19, "below_conduction_band_eV": 1.23}, {"charges": "+3/+2", "above_valence_band_eV": 0.41, "below_conduction_band_eV": 1.01}, {"charges": "+2/+1", "above_valence_band_eV": 0.69, "below_conduction_band_eV": 0.72}, {"charges": "+1/0", "above_valence_band_eV": 1.29, "below_conduction_band_eV": 0.12}], "capture_of_a_carrier": {"charge_before": 2, "captures": "electron", "zero_phonon_line_eV": 0.72, "relaxation_energy_eV": 0.23, "mean_phonon_energy_meV": 29, "huang_rhys_factor": 7.8, "classical_barrier_to_nonradiative_capture_eV": 0.27, "emission_peak_if_radiative_eV": 0.49, "emission_width_at_300_K_eV": 0.27}}}, "DD-RSH-CAM": {"method": {"name": "DD-RSH-CAM supercell at one k-point, with the atoms relaxed from where r²SCAN+rVV10 left them after a search in PBEsol, and from the structures that were supplied afterwards, and corrected for its size, with r²SCAN+rVV10's changes of energy in a larger supercell of 128 atoms at four k-points", "program": "Our DFT code, after the semilocal runs in VASP 6.6.1, with our own scripts for the search, the relaxations and the size correction", "known_error": "As it's run here, against 9 measured levels of interstitials (all in Si or Ge), this method was 0.23 eV off on average, or 20% of the gap (54% at worst), and mostly too high, where guessing mid-gap is 26% off. Any that it didn't find in the gap (2) count as at its edge. That missed our pass mark, since it lacked over a fifth of the levels. It gave no value for 1 more. As it's run here, against 31 measured levels of 4d and 5d metals on a site (21 in Si or Ge), this method was 0.17 eV off on average, or 13% of the gap (32% at worst), and mostly too high, where guessing mid-gap is 25% off. Any that it didn't find in the gap (6) count as at its edge. That passed our mark. It gave no value for 2 more. The tests of the method as it's run here weren't blind: the calculation, and our rules for which values count, were refined after results on those cases had been seen, though nothing was fitted to them."}, "values": {"host_band_gap_eV": 1.45, "stable_charges": [4, 3, 2, 1, 0], "further_charges_may_be_stable": true, "transition_levels": [{"charges": "+4/+3", "above_valence_band_eV": 0.16, "below_conduction_band_eV": 1.29}, {"charges": "+3/+2", "above_valence_band_eV": 0.42, "below_conduction_band_eV": 1.03}, {"charges": "+2/+1", "above_valence_band_eV": 0.7, "below_conduction_band_eV": 0.75}, {"charges": "+1/0", "above_valence_band_eV": null, "below_conduction_band_eV": null}], "capture_of_a_carrier": {"charge_before": 2, "captures": "electron", "zero_phonon_line_eV": 0.75, "relaxation_energy_eV": 0.23, "mean_phonon_energy_meV": 29, "huang_rhys_factor": 8.0, "classical_barrier_to_nonradiative_capture_eV": 0.29, "emission_peak_if_radiative_eV": 0.52, "emission_width_at_300_K_eV": 0.27}}}}, "agreement": "The functionals r²SCAN+rVV10, HSE06 and DD-RSH-CAM agree that this defect can turn positive (a donor level), but not on its charges: in r²SCAN+rVV10 it is stable at a charge of +4, +3, +1 and 0; in HSE06 and DD-RSH-CAM at +4, +3, +2, +1 and 0. A level counts here however deep it is, and needn't dope the crystal. Further charges may be stable in each. Of the levels that can be compared, (+1/0) differs most: r²SCAN+rVV10 and HSE06 put it 82% and 91% of the way up their gaps, and differ by 9% of the gap. Levels that aren't settled in DD-RSH-CAM are left out of this comparison, and may differ more. These results aren't independent: they share the structures that were supplied, the hybrids otherwise start from r²SCAN+rVV10's structures and spins, or from each other's, and try no other charge, and r²SCAN+rVV10 takes HSE06's band edges. At a charge of +3 their spins differ, with a net moment of 1 μB in r²SCAN+rVV10, 3 μB in HSE06 and 3 μB in DD-RSH-CAM. At a charge of +1 their spins differ, with a net moment of 1 μB in r²SCAN+rVV10, 5 μB in HSE06 and 5 μB in DD-RSH-CAM.", "formation_energy_from_the_elements_in_mid_gap": {"about": "The guest comes from its element at 0 K, and any atom that it replaces returns to its own, so no compound limits their chemical potentials. The Fermi level is in the middle of HSE06's gap, and each method has its own lowest charge there. The elements have r²SCAN's structures and magnetic orders in each method, but for weak moments and moves worth under 0.05 eV, and any change that r²SCAN found in a larger supercell is added in each, unless the notes on HSE06 say otherwise. Unless it's noted otherwise, the r²SCAN and rev-vdW-DF2 values are VASP's, shifted by our DFT code's difference from it on single points in r²SCAN. The HSE06 value comes from the same code and supercells as its levels, with no dispersion forces. The rev-vdW-DF2 value comes from single points in VASP on r²SCAN's structures and spins, at each charge within 0.5 eV of the lowest in r²SCAN. HSE06's and rev-vdW-DF2's formation energies haven't been checked against measurements. HSE06's value rests on elemental W, and a hybrid is poorly suited to a metal with partly filled d bands.", "r²SCAN+rVV10": {"program": "VASP, shifted towards our DFT code", "charge": 1, "energy_eV": 4.73}, "HSE06": {"program": "our DFT code", "charge": 1, "energy_eV": 4.89, "by_charge_with_fermi_level_at_valence_band_top_eV": {"+4": 2.89, "+3": 3.08, "+2": 3.48, "+1": 4.18, "0": 5.47}}, "rev-vdW-DF2": {"program": "VASP, shifted towards our DFT code", "charge": 1, "energy_eV": 4.41}, "agreement": {"on_the_sign": "they agree", "spread_eV": 0.48, "spread_as_percent_of_the_mean_size": 10}}, "explaining_quantities": {"about": "These are for the first supercell, and the charges that came out stable, except those whose energy is only an estimate. Each functional relaxes from the last one's structure, and stops once it's predicted to gain under 8 meV more (16 in r²SCAN, after its first step), so distances may be a few hundredths of an Å off its own minimum, or still the last one's. One k-point can split bonds that should be equal, by as much as 6% for a soft centre in a narrow gap, and so a splitting of that size doesn't show a real distortion. A guest's move off its site may be false too. Orbitals are Kohn–Sham ones at the supercell's one k-point, which misses the band edges, and count from that functional's own valence-band top with no correction for the cell's charge, so they aren't transition levels. The nearest atoms needn't all be bonded.", "host_band_edges_on_r²SCAN+rVV10's_structure_with_the_mean_potentials_aligned": {"r²SCAN+rVV10": {"valence_band_top_eV": 0.0, "conduction_band_bottom_eV": 1.06}, "HSE06": {"valence_band_top_eV": -0.24, "conduction_band_bottom_eV": 1.18}}, "host_static_permittivity_in_r²SCAN_principal_values": [12.5, 12.5, 12.5], "r²SCAN+rVV10": {"moments_and_shares": "within VASP's atomic spheres", "by_charge": {"+4": {"is_settled": false, "nearest_atoms_Å": {"P": [2.4, 2.4, 2.41, 2.41]}, "largest_move_of_a_host_atom_Å": 0.24, "the_cell's_moment_μB": 2, "moment_on_the_guest_μB": 1.2, "highest_filled_orbital": {"eV": 0.3, "percent_on_the_guest": 64}, "lowest_empty_orbital": {"eV": 0.63, "percent_on_the_guest": 67}}, "+3": {"nearest_atoms_Å": {"P": [2.35, 2.35, 2.45, 2.45], "In": [2.77]}, "largest_move_of_a_host_atom_Å": 2.88, "the_cell's_moment_μB": 1, "moment_on_the_guest_μB": 0.79, "highest_filled_orbital": {"eV": 0.07, "percent_on_the_guest": 58}, "lowest_empty_orbital": {"eV": 0.99, "percent_on_the_guest": 44}}, "+1": {"nearest_atoms_Å": {"P": [2.39, 2.39, 2.39, 2.4], "In": [2.67]}, "largest_move_of_a_host_atom_Å": 2.81, "the_cell's_moment_μB": 1, "moment_on_the_guest_μB": 0.72, "highest_filled_orbital": {"eV": 0.83, "percent_on_the_guest": 64}, "lowest_empty_orbital": {"eV": 1.16, "percent_on_the_guest": 63}}, "0": {"nearest_atoms_Å": {"P": [2.36, 2.36, 2.38, 2.38], "In": [2.65]}, "largest_move_of_a_host_atom_Å": 2.78, "the_cell's_moment_μB": 0, "highest_filled_orbital": {"eV": 0.92, "percent_on_the_guest": 64}, "lowest_empty_orbital": {"eV": 1.71, "percent_on_the_guest": 12}}}}, "HSE06": {"moments_and_shares": "Hirshfeld's and Voronoi's, in our DFT code", "by_charge": {"+4": {"no_atom_moved_in_this_functional": true, "nearest_atoms_Å": {"P": [2.4, 2.4, 2.41, 2.41]}, "largest_move_of_a_host_atom_Å": 0.24, "the_cell's_moment_μB": 2, "moment_on_the_guest_μB": 1.15, "highest_filled_orbital": {"eV": 0.19, "percent_on_the_guest": 38}, "lowest_empty_orbital": {"eV": 1.13, "percent_on_the_guest": 44}}, "+3": {"nearest_atoms_Å": {"P": [2.43, 2.42, 2.46, 2.48]}, "largest_move_of_a_host_atom_Å": 0.25, "the_cell's_moment_μB": 3, "moment_on_the_guest_μB": 1.8, "highest_filled_orbital": {"eV": 0.33, "percent_on_the_guest": 40}, "lowest_empty_orbital": {"eV": 1.3, "percent_on_the_guest": 30}}, "+2": {"nearest_atoms_Å": {"P": [2.47, 2.47, 2.52, 2.54], "In": [2.95, 3.07, 3.08, 3.09, 3.09]}, "largest_move_of_a_host_atom_Å": 0.23, "the_cell's_moment_μB": 4, "moment_on_the_guest_μB": 2.28, "highest_filled_orbital": {"eV": 0.61, "percent_on_the_guest": 31}, "lowest_empty_orbital": {"eV": 1.57, "percent_on_the_guest": 34}}, "+1": {"nearest_atoms_Å": {"P": [2.51, 2.54, 2.58, 2.6], "In": [2.95, 3.01, 3.02, 3.08, 3.08]}, "largest_move_of_a_host_atom_Å": 0.11, "the_cell's_moment_μB": 5, "moment_on_the_guest_μB": 2.77, "highest_filled_orbital": {"eV": 0.83, "percent_on_the_guest": 34}, "lowest_empty_orbital": {"eV": 2.11, "percent_on_the_guest": 25}}, "0": {"nearest_atoms_Å": {"P": [2.36, 2.37, 2.38, 2.39], "In": [2.65]}, "largest_move_of_a_host_atom_Å": 2.77, "the_cell's_moment_μB": 0, "highest_filled_orbital": {"eV": 0.96, "percent_on_the_guest": 42}, "lowest_empty_orbital": {"eV": 2.17, "percent_on_the_guest": 6}}}}, "DD-RSH-CAM": {"moments_and_shares": "Hirshfeld's and Voronoi's, in our DFT code", "by_charge": {"+4": {"nearest_atoms_Å": {"P": [2.4, 2.4, 2.4, 2.4]}, "largest_move_of_a_host_atom_Å": 0.25, "the_cell's_moment_μB": 2, "moment_on_the_guest_μB": 1.2, "highest_filled_orbital": {"eV": 0.09, "percent_on_the_guest": 33}, "lowest_empty_orbital": {"eV": 1.21, "percent_on_the_guest": 42}}, "+3": {"nearest_atoms_Å": {"P": [2.43, 2.43, 2.45, 2.47]}, "largest_move_of_a_host_atom_Å": 0.24, "the_cell's_moment_μB": 3, "moment_on_the_guest_μB": 1.86, "highest_filled_orbital": {"eV": 0.23, "percent_on_the_guest": 32}, "lowest_empty_orbital": {"eV": 1.38, "percent_on_the_guest": 30}}, "+2": {"nearest_atoms_Å": {"P": [2.47, 2.47, 2.52, 2.53], "In": [2.96, 3.08, 3.08, 3.09, 3.09]}, "largest_move_of_a_host_atom_Å": 0.22, "the_cell's_moment_μB": 4, "moment_on_the_guest_μB": 2.34, "highest_filled_orbital": {"eV": 0.57, "percent_on_the_guest": 30}, "lowest_empty_orbital": {"eV": 1.65, "percent_on_the_guest": 32}}, "+1": {"nearest_atoms_Å": {"P": [2.51, 2.54, 2.58, 2.59], "In": [2.96, 3.02, 3.02, 3.08, 3.08]}, "largest_move_of_a_host_atom_Å": 0.12, "the_cell's_moment_μB": 5, "moment_on_the_guest_μB": 2.82, "highest_filled_orbital": {"eV": 0.78, "percent_on_the_guest": 32}, "lowest_empty_orbital": {"eV": 2.23, "percent_on_the_guest": 23}}}}}, "structure": {"host": {"relaxed_in": "r²SCAN+rVV10", "relaxed_by": "our DFT code", "cell": {"a": 5.886}, "sites": [["In", "4a", 0, 0, 0], ["P", "4c", 0.25, 0.25, 0.25]], "starting_structure": "a measured one from the Crystallography Open Database"}, "defect_in_r²SCAN+rVV10": {"supercell_vectors_Å": [[-8.829, 0.0, 8.829], [0.0, 8.829, 8.829], [-8.829, 8.829, 0.0]], "the_16_nearest_atoms_from_the_guest_by_charge_Å": {"+4, not settled": [["P", 1.38, -1.4, 1.38], ["P", -1.37, -1.41, -1.38], ["P", -1.4, 1.35, 1.42], ["P", 1.41, 1.36, -1.41], ["In", 0.0, 3.14, 0.0], ["In", -3.16, 0.02, 0.0], ["In", 3.17, 0.02, -0.01], ["In", 0.0, 0.01, -3.18], ["In", 0.0, -3.18, -0.01], ["In", 0.0, 0.01, 3.18], ["P", 1.51, 4.42, 1.5], ["P", -1.51, 4.42, -1.5], ["P", -4.43, -1.51, 1.49], ["P", 4.44, -1.51, -1.5], ["P", -4.44, 1.51, -1.52], ["P", 1.5, -1.51, -4.45]], "+3": [["P", -1.34, 1.4, -1.33], ["P", 1.34, 1.41, 1.33], ["P", -1.51, -1.21, 1.5], ["P", 1.51, -1.2, -1.5], ["In", 0.0, -2.77, 0.0], ["In", 2.94, 0.1, 2.94], ["In", -2.94, 0.1, -2.94], ["In", -0.03, 3.02, 2.89], ["In", 0.03, 3.02, -2.89], ["In", -2.89, 3.02, 0.03], ["In", 2.9, 3.02, -0.03], ["In", 0.05, -2.8, -3.15], ["In", -3.15, -2.8, 0.05], ["In", -0.06, -2.81, 3.15], ["In", 3.15, -2.81, -0.06], ["In", -3.04, 0.21, 3.04]], "+1": [["P", 1.33, 1.46, 1.35], ["P", 1.32, -1.36, -1.47], ["P", -1.4, 1.35, -1.4], ["P", -1.46, -1.36, 1.32], ["In", 1.51, -1.57, 1.55], ["In", -2.91, 2.88, 0.0], ["In", -0.01, 2.9, -2.91], ["In", -2.92, -0.04, -2.91], ["In", 2.83, 3.02, -0.07], ["In", 2.83, 0.05, -3.03], ["In", -3.01, 0.04, 2.85], ["In", -0.09, 3.03, 2.86], ["In", -0.08, -2.87, -3.03], ["In", -3.03, -2.87, -0.05], ["In", 3.01, -3.04, -0.41], ["In", 3.01, 0.39, 3.05]], "0": [["P", -1.44, -1.35, 1.29], ["P", 1.29, -1.35, -1.45], ["P", 1.34, 1.43, 1.34], ["P", -1.39, 1.34, -1.4], ["In", 1.52, -1.56, 1.52], ["In", -2.89, 2.86, -0.01], ["In", -0.01, 2.87, -2.91], ["In", -2.9, -0.04, -2.91], ["In", -3.0, 0.01, 2.83], ["In", 2.83, 0.01, -3.01], ["In", 2.84, 2.99, -0.06], ["In", -0.05, 2.99, 2.85], ["In", -3.01, -2.88, -0.05], ["In", -0.04, -2.88, -3.02], ["In", 3.02, -3.03, -0.46], ["In", -0.46, -3.03, 3.02]]}}}, "notes": {"on all the methods": ["Charges from +6 to −1 were calculated, in a supercell of 54 atoms whose images lie 12.5 Å apart. There, at one mean-value k-point, away from Γ, VASP relaxed 132 defect structures with PBEsol, and then, with r²SCAN+rVV10, the best at each charge that the defect held. A relaxation stops, often at its first step in the second functional, once it is predicted to gain under 4 meV more in the first or 8 meV in the second (16 after its first step), and that gain is counted. One that runs out of steps may have up to 50 meV left. The size correction (after Kumagai and Oba) uses a static permittivity of 12.5. Of the structures in PBEsol, 72 began from random places, at charges of +4, +3, +2, +1, 0 and −1, and four of these came to no usable end. Where PBEsol left other forms near the best there, the lowest few were relaxed in r²SCAN+rVV10 too. Last, eight in PBEsol began from the best structure of a nearby charge. That stage, with its finds carried to nearby charges, lowered the first supercell's own state by 0.20 eV at −1. Since the first supercell's size can decide between close structures, two more of them, at a charge of +1, were relaxed in r²SCAN+rVV10 in a larger one too. No clearly lower state came of that. Afterwards the best structure was relaxed again in r²SCAN+rVV10 with another net moment: 5 μB at +1 and 4 μB at 0. Such starting structures were picked by the spins that a hybrid or a second code had found in a first pass, by close d orbitals, or by the next charge's new spin. That gave a lower state, in the first supercell by 0.09 eV at +1 (from 3 to 5 μB). After all that, three more structures were supplied, since other runs of ours suggested a lower state or a further stable charge. At +3 there was one that we had reached by relaxations, at this charge or others, from a starting structure with the guest in a host atom's place and that atom beside it. At +1 and 0 there were two that we had reached by relaxations, at this charge or others, from a structure that our searches by DFT had found for another guest in this crystal. Each was relaxed in r²SCAN+rVV10 in the first supercell and, if it was sound there, in the larger one, which decides. That lowered r²SCAN+rVV10's own state by 0.16 eV at +3, 0.19 eV at +1 and 0.73 eV at 0. Each form that we had reached so was also tried in PBEsol at any nearby charge where it seemed promising, and only the best were supplied.", "But for what was supplied, only its likeliest places and some random ones were calculated, so a lower one may have been missed.", "A guest that takes a host atom's site, and leaves that atom between the others, can count as this defect too, but the search often misses such forms. The values aren't compared with those of the two as separate defects, which may cost less.", "Only the nearest neighbours are listed, so longer bonds may be left out.", "Every value leaves out spin–orbit coupling, which in r²SCAN+rVV10 narrows the host's gap by 0.03 eV (3%). It is strong in the 5d shell of W, so any level or spin that involves that shell is less sure.", "The host was relaxed with its symmetry kept. On a coarser k-mesh that both codes took, VASP's gap with the supercell's PAW files differs from our DFT code's in HSE06 by −0.004 eV (−0.2%), and in DD-RSH-CAM by −0.016 eV (−1.1%).", "DD-RSH-CAM's share of exact exchange comes from the electronic permittivity in r²SCAN, and wasn't made self-consistent. Fitted to the screening in the random-phase approximation on r²SCAN's bands, its inverse range is 1.20 Å⁻¹.", "The search can still miss a lower structure. In 91 settled defects of a random sample, twelve further random starting structures at each charge that they held lowered the least energy at some Fermi level by over 0.1 eV in 11, in r²SCAN's first supercell. The median of those falls was 0.4 eV (17% of the gap), and the largest 1.9 eV. Counting unstable charges too, 27 of 424 states fell by over 0.1 eV. This record's values include no such further random structures.", "At a charge of −1, the stage with random starts replaced the search's earlier state, for a gain of under 0.5 eV. That earlier state didn't go on to any larger supercell or hybrid, where it could be the lower. ", "To scale any error here, 0.1 eV is 7.1% of this crystal's gap in HSE06. The tests and other runs of ours that the methods' notes cite mostly used earlier builds of the programs."], "on r²SCAN+rVV10": ["Aligned by the mean electrostatic potential, HSE06's valence-band top lies 0.24 eV below r²SCAN+rVV10's, and its conduction-band bottom 0.12 eV above r²SCAN+rVV10's, whose gap is 1.06 eV with the supercell's settings. Unless it is said below, a deep level stays put while those edges move, so its depth changes by that edge's shift.", "With r²SCAN+rVV10, VASP also relaxed the states that are stable or nearly so in a larger supercell, of 128 atoms whose images lie 16.6 Å apart, and corrected them likewise. That changed their energies by −0.14 eV at +4, +0.22 eV at +3, +0.16 eV at +2, +0.17 eV at +1, +0.17 eV at 0 and +0.19 eV at −1. In that cell they and the perfect crystal were last relaxed with four k-points in place of one, which by itself changed their energies by up to 0.14 eV. The results include those changes, while the structures and the relaxation that follows a capture are the first cell's. Any other charge takes the change of the nearest one that was repeated. Counting from the valence-band top, the first cell alone gave (+3/+1) at 0.60 eV; (+1/0) at 1.16 eV. A still larger cell might move (+4/+3) and the formation energy by up to as much again, either way.", "The level (+3/+1) takes more than one electron at once, but there the charge +2 lies 0.02 eV higher, so near that a negative U isn't shown.", "At a charge of +4, with two unpaired electrons and 79% of the atoms' spin on one W, it has 4 P at 2.41 Å. At a charge of +3, with one unpaired electron and 74% of the atoms' spin on one W, it has 4 P at 2.35 to 2.45 Å and 1 In at 2.77 Å, and one In atom has moved 2.9 Å away from it. At a charge of +1, with one unpaired electron and 77% of the atoms' spin on one W, it has 4 P at 2.39 Å and 1 In at 2.67 Å, and one In atom has moved 2.8 Å away from it. At a charge of 0, it has 4 P at 2.36 to 2.38 Å and 1 In at 2.65 Å, and one In atom has moved 2.8 Å away from it.", "From its element at 0 K, whatever else that would form, it costs 0.16 eV less.", "At a charge of 0 the defect can capture a hole from the valence-band top, which frees 1.16 eV. The atoms then move, by 1.4 amu^½ Å in mass-weighted distance, and give 0.11 eV to phonons, so the emission peaks at 1.05 eV. Of that relaxation, 0.04 eV is the correction for the cell's size, mostly for the ions' polarisation beyond it. The motion and its forces are only those within the cell. They relax too little within the cell for the phonons' energy to be told from noise, but by a classical estimate the band is 0.18 eV wide at half its height at 300 K. As it came, that energy is 28 meV, for a Huang–Rhys factor of 4.0, which is only for information. The two states' parabolas cross 2.5 eV up, which is the classical barrier to capture without light. Any error in HSE06's gap passes into these energies. This isn't the light of a transition within W's own d or f shells, which wasn't calculated. With so little relaxation the barrier can't be told from noise either. In our tests of an earlier version of this method in GaN, emission peaks were 0.15 to 0.9 eV too low, or 4 to 26% of its gap.", "Where W has a partly filled d or f shell, its levels are less sure, since r²SCAN misplaces such a shell. The spin isn't settled, since in the first supercell, with no unpaired electrons the charge of +4 lies only about 0.03 eV higher than with two. That near the valence-band top, and at so high a charge, (+4/+3) may not lie in the gap at all, given the error of the correction for the cell's size. The study stops at a charge of −1, though the defect may have room for more electrons. So a level may be missing, and the formation energy too high where the Fermi level is high. Runs beyond it were made, but some didn't settle or moved atoms too far out for this cell.", "With the Fermi level at the valence-band top, the formation energy is 4.66 eV at a charge of +6. By these runs that charge is never stable, and in a larger cell the defect may not keep it.", "At a charge of +5, where it isn't stable, the last carriers may be the band's own, which only so small a cell holds near the defect. The size correction reaches 3.8 eV in the first supercell, so the energy at a charge of +5 and +4 is less sure. The level (+4/+3) lies inside r²SCAN's own valence band, and would leave the gap if it moved with that edge to HSE06's.", "The chemical potentials rest on energies at 0 K in r²SCAN+rVV10, by our DFT code, of the elements, the host and any competing phases, each relaxed within its symmetry and searched for lower magnetic states in small cells. Those phases were picked from lists of known and predicted crystals by earlier calculations and learned potentials' estimates, so one may have been missed. Unmeasured cells that seem to be only the host with a little of the guest weren't counted.", "At a charge of +3, +1 and 0 it has in effect taken one In's site in the first supercell, so the atom without a site is the host's."], "on HSE06": ["Our DFT code then relaxed the perfect cell and 21 of the defect's structures in HSE06, on the same lattice but without dispersion forces. The perfect cell's atoms hardly moved. The valence-band top is the perfect cell's highest level, moved by HSE06's step from its k-point to the true top, and the gap of 1.4 eV is HSE06's by our DFT code.", "At each structure's end our DFT code searched for a lower electronic state, with the net spin free. The atoms were held in that search, so it can miss a state that is lower only once they have moved. For the states that count it found none more than 0.03 eV lower.", "Last, this hybrid relaxed the defect straight from each supplied structure. At 0 that gave the state that counts, whose gain on relaxing is from there. At +3 and +1 that gave no clearly lower state that is counted.", "With r²SCAN+rVV10, VASP also relaxed the states that are stable or nearly so in a larger supercell, of 128 atoms whose images lie 16.6 Å apart, and corrected them likewise. That changed their energies by −0.14 eV at +4, +0.22 eV at +3, +0.16 eV at +2, +0.17 eV at +1, +0.17 eV at 0 and +0.19 eV at −1. In that cell they and the perfect crystal were last relaxed with four k-points in place of one, which by itself changed their energies by up to 0.14 eV. HSE06 wasn't run in that cell, and its energies at those charges are given the same changes. A still larger cell might move a level by up to as much again, either way. Any other charge takes the change of the nearest one that was repeated. But the hybrid's state takes +0.14 eV at +3 and 0.00 eV at +1 instead, which is r²SCAN+rVV10's change for another of its structures or spins.", "As the Fermi level rises through the gap, the defect's charge goes from +4 to +3, then +2, then +1, then 0. (+4/+3) lies 0.19 eV above the valence-band top and 1.23 eV below the conduction-band bottom. (+3/+2) lies 0.41 eV above the valence-band top and 1.01 eV below the conduction-band bottom. (+2/+1) lies 0.69 eV above the valence-band top and 0.72 eV below the conduction-band bottom. (+1/0) lies 1.29 eV above the valence-band top and 0.12 eV below the conduction-band bottom. No negative state was found to be stable in the gap.", "Counting from the valence-band top, the study from r²SCAN+rVV10's energies, in the same gap, has (+4/+3) at 0.07 eV; (+3/+1) at 0.57 eV; (+1/0) at 1.16 eV.", "At a charge of +4, with two unpaired electrons and 57% of the atoms' spin on one W, it has 4 P at 2.41 Å. At a charge of +3, with three unpaired electrons and 60% of the atoms' spin on one W, it has 4 P at 2.42 to 2.48 Å. At a charge of +2, with four unpaired electrons and 57% of the atoms' spin on one W, it has 4 P at 2.47 to 2.54 Å and 1 In at 2.95 Å. At a charge of +1, with five unpaired electrons and 55% of the atoms' spin on one W, it has 4 P at 2.51 to 2.60 Å and 3 In at 2.95 to 3.02 Å. At a charge of 0, it has 4 P at 2.36 to 2.39 Å and 1 In at 2.65 Å, and one In atom has moved 2.8 Å away from it.", "The defect's own relaxation in HSE06 gained 0.01 eV at +6, 0.01 eV at +5, 0.00 eV at +4, 0.01 eV at +3, 0.01 eV at +2, 0.01 eV at +1, 0.01 eV at 0 and 0.01 eV at −1.", "At a charge of +2 the defect can capture an electron from the conduction-band bottom, which frees 0.72 eV. The atoms then move, by 2.7 amu^½ Å in mass-weighted distance, and give 0.23 eV to phonons, so the emission peaks at 0.49 eV. Of that relaxation, 0.03 eV is the correction for the cell's size, mostly for the ions' polarisation beyond it. The motion and its forces are only those within the cell. By the forces that set off that motion, the phonons' mean energy is 29 meV, and so the Huang–Rhys factor is 7.8. That makes the band 0.19 eV wide at half its height in the cold, and 0.27 eV at 300 K. The two states' parabolas cross 0.27 eV up, which is the classical barrier to capture without light. Any error in HSE06's gap passes into these energies. Stiff modes rule the phonons' mean energy, so the Huang–Rhys factor is a lower bound. This isn't the light of a transition within W's own d or f shells, which wasn't calculated. This hybrid's light, as it's calculated here, wasn't checked against measurement. This capture's relaxation rests on one k-point in the first supercell, and has no usable check on more. ", "Where W has a partly filled d or f shell, its levels are less sure, since its starting structures and spins come mostly from semilocal functionals, and a hybrid too can misplace such a shell. That near the valence-band top, and at so high a charge, (+4/+3) may not lie in the gap at all, given the error of the correction for the cell's size. The study stops at a charge of −1, though the defect may have room for more electrons. So a level may be missing where the Fermi level is high. Runs beyond it were made, but some didn't settle or moved atoms too far out for this cell.", "The charge +3 is stable by only 0.11 eV, which is within this method's error, so it may not be stable at all.", "At a charge of 0 it has in effect taken one In's site in the first supercell, so the atom without a site is the host's."], "on DD-RSH-CAM": ["Our DFT code then relaxed the perfect cell and 21 of the defect's structures in DD-RSH-CAM, on the same lattice but without dispersion forces. The perfect cell's atoms hardly moved. The valence-band top is the perfect cell's highest level, moved by DD-RSH-CAM's step from its k-point to the true top, and the gap of 1.5 eV is DD-RSH-CAM's by our DFT code. DD-RSH-CAM's share of exact exchange falls from 100% at short range to 10% at long range, which is the inverse of the crystal's electronic permittivity, and is half way between at 0.4 Å.", "At each structure's end our DFT code searched for a lower electronic state, with the net spin free. The atoms were held in that search, so it can miss a state that is lower only once they have moved. For the states that count it found none more than 0.03 eV lower.", "Last, this hybrid relaxed the defect straight from each supplied structure. At 0 that gave the state that counts, whose gain on relaxing is from there. At +3 and +1 that gave no clearly lower state that is counted.", "With r²SCAN+rVV10, VASP also relaxed the states that are stable or nearly so in a larger supercell, of 128 atoms whose images lie 16.6 Å apart, and corrected them likewise. That changed their energies by −0.14 eV at +4, +0.22 eV at +3, +0.16 eV at +2, +0.17 eV at +1, +0.17 eV at 0 and +0.19 eV at −1. In that cell they and the perfect crystal were last relaxed with four k-points in place of one, which by itself changed their energies by up to 0.14 eV. DD-RSH-CAM wasn't run in that cell, and its energies at those charges are given the same changes. A still larger cell might move a level by up to as much again, either way. Any other charge takes the change of the nearest one that was repeated. But the hybrid's state takes +0.14 eV at +3 and 0.00 eV at +1 instead, which is r²SCAN+rVV10's change for another of its structures or spins.", "As the Fermi level rises through the gap, the defect's charge goes from +4 to +3, then +2, then +1, then 0. (+4/+3) lies 0.16 eV above the valence-band top and 1.29 eV below the conduction-band bottom. (+3/+2) lies 0.42 eV above the valence-band top and 1.03 eV below the conduction-band bottom. (+2/+1) lies 0.70 eV above the valence-band top and 0.75 eV below the conduction-band bottom. (+1/0) isn't settled: at a charge of 0, a further electron may well be held like the one before it, but this method can't show by how much. It isn't known whether the defect can turn negative.", "Counting from the valence-band top, the study from r²SCAN+rVV10's energies, in HSE06's gap of 1.4 eV, has (+4/+3) at 0.07 eV; (+3/+1) at 0.57 eV; (+1/0) at 1.16 eV. That puts (+4/+3) 1.35 eV, (+3/+1) 0.84 eV and (+1/0) 0.25 eV below HSE06's conduction-band bottom.", "At a charge of +4, with two unpaired electrons and 59% of the atoms' spin on one W, it has 4 P at 2.40 Å. At a charge of +3, with three unpaired electrons and 62% of the atoms' spin on one W, it has 4 P at 2.43 to 2.47 Å. At a charge of +2, with four unpaired electrons and 58% of the atoms' spin on one W, it has 4 P at 2.47 to 2.53 Å and 1 In at 2.96 Å. At a charge of +1, with five unpaired electrons and 56% of the atoms' spin on one W, it has 4 P at 2.51 to 2.59 Å and 3 In at 2.96 to 3.02 Å.", "At a charge of 0 it can rearrange, but the best such structure that was found misses being stable by 0.03 eV where it comes nearest: it has 4 P at 2.36 to 2.38 Å and 1 In at 2.65 Å, and one In atom has moved 2.8 Å away from it.", "The defect's own relaxation in DD-RSH-CAM gained 0.01 eV at +6, 0.00 eV at +5, 0.00 eV at +4, 0.01 eV at +3, 0.01 eV at +2, 0.02 eV at +1, 0.01 eV at 0 and 0.02 eV at −1.", "At a charge of +2 the defect can capture an electron from the conduction-band bottom, which frees 0.75 eV. The atoms then move, by 2.7 amu^½ Å in mass-weighted distance, and give 0.23 eV to phonons, so the emission peaks at 0.52 eV. Of that relaxation, 0.03 eV is the correction for the cell's size, mostly for the ions' polarisation beyond it. The motion and its forces are only those within the cell. By the forces that set off that motion, the phonons' mean energy is 29 meV, and so the Huang–Rhys factor is 8.0. That makes the band 0.19 eV wide at half its height in the cold, and 0.27 eV at 300 K. The two states' parabolas cross 0.29 eV up, which is the classical barrier to capture without light. Any error in DD-RSH-CAM's gap passes into these energies. Stiff modes rule the phonons' mean energy, so the Huang–Rhys factor is a lower bound. This isn't the light of a transition within W's own d or f shells, which wasn't calculated. This hybrid's light, as it's calculated here, wasn't checked against measurement. This capture's relaxation rests on one k-point in the first supercell, and has no usable check on more. ", "Where W has a partly filled d or f shell, its levels are less sure, since its starting structures and spins come mostly from semilocal functionals, and a hybrid too can misplace such a shell. That near the valence-band top, and at so high a charge, (+4/+3) may not lie in the gap at all, given the error of the correction for the cell's size. The study stops at a charge of −1, though the defect may have room for more electrons. So a level may be missing where the Fermi level is high. Runs beyond it were made, but some didn't settle or moved atoms too far out for this cell.", "These further numbers aren't settled. By DD-RSH-CAM's own states, at +6, +5, +4, +3, +2, +1, 0 and −1, (+1/0) lies 0.02 eV inside the conduction band."]}, "run_times": ["HSE06 single point, with a search for lower states, in our DFT code (54 atoms): 14 s on one H200.", "HSE06 relaxation, with a search for lower states, in our DFT code (54 atoms): 12 s on one H200.", "HSE06 band edges of the host in our DFT code (2 atoms): 4 s on 16 vCPUs (AMD EPYC).", "HSE06 relaxation, with a search for lower states, in our DFT code, 19 runs (55 atoms): 320 to 3,220 s each on 8 vCPUs (AMD EPYC, Intel Xeon).", "DD-RSH-CAM single point, with a search for lower states, in our DFT code (54 atoms): 26 s on one H200.", "DD-RSH-CAM relaxation, with a search for lower states, in our DFT code (54 atoms): 10 s on one H200.", "DD-RSH-CAM band edges of the host in our DFT code (2 atoms): 5 s on 16 vCPUs (AMD EPYC).", "DD-RSH-CAM relaxation, with a search for lower states, in our DFT code, 19 runs (55 atoms): 304 to 3,927 s each on 8 vCPUs (AMD EPYC, Intel Xeon).", "HSE06 relaxation, with a search for lower states, in our DFT code, 3 runs (55 atoms): 15 to 36 s each on one H100.", "HSE06 single point, with a search for lower states, in our DFT code (55 atoms): 546 s on 8 vCPUs (Intel Xeon).", "DD-RSH-CAM relaxation, with a search for lower states, in our DFT code, 3 runs (55 atoms): 22 to 42 s each on one H100.", "DD-RSH-CAM single point, with a search for lower states, in our DFT code (55 atoms): 672 s on 8 vCPUs (Intel Xeon).", "HSE06 single point of a reference in our DFT code (1 atoms): 14 s on 8 vCPUs (AMD EPYC).", "r²SCAN+rVV10 single point, with a search for lower states, in our DFT code, 5 runs (54 to 55 atoms): 41 to 343 s each on 8 vCPUs (AMD EPYC, AMD EPYC 9755, Intel Xeon).", "r²SCAN+rVV10 single point of a reference in our DFT code (1 atoms): 4 s on 8 vCPUs (AMD EPYC).", "G₀W₀ of the host in our DFT code (2 atoms): 5 s on 16 vCPUs (AMD EPYC).", "G₀W₀ of a doped supercell in our DFT code (55 atoms): 120 s on 16 vCPUs (Intel Xeon Platinum 8488C)."]}